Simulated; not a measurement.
{"formula": "SrWO4", "space_group": "P4/nbm", "property": "spin–orbit splittings at the band edges", "method": {"name": "r²SCAN with spin–orbit coupling", "program": "dft", "known_error": "In our tests on 11 semiconductors with no atom heavier than tellurium, r²SCAN's split-off energies were typically 5% under the measured ones (in Carrier and Wei, arXiv:cond-mat/0403409), while its gaps are usually too narrow, and its spin splittings have had only one test against measurement (Sakano et al., arXiv:1205.3005)."}, "notes": ["The bands, and so the gap, were made self-consistent with spin–orbit coupling, with no atom moved.", "The crystal has an inversion, which with time reversal keeps every level twofold, so no band's spins are split.", "The remaining notes are on the crystal's structure and ground state.", "In a wide-gap oxide of Ti, V, Nb, Ta, Mo or W, the gap in r²SCAN is typically 0 to 15% below the measured edge of absorption, by our tests."], "values": {"r²SCAN_gap_without_the_coupling_eV": 4.29, "r²SCAN_gap_with_the_coupling_eV": 4.26, "valence_top_at": "Γ", "conduction_bottom_at": "Γ", "valence_spin_splitting_meV": 0, "valence_spin_splitting_coefficient_α_eV_Å": 0, "conduction_spin_splitting_meV": 0, "conduction_spin_splitting_coefficient_α_eV_Å": 0}, "structure": {"origin_choice": 2, "cell": {"a": 5.864, "c": 5.079}, "sites": [["Sr", "2a", 0.25, 0.25, 0], ["W", "2d", 0.75, 0.25, 0.5], ["O", "8m", 0.0825, 0.9175, 0.2777]], "relaxed_in": "r²SCAN", "starting_structure": "a guess, made by putting other elements into another crystal's structure, and relaxing or resizing it with learned potentials"}, "ground_state": {"method": "r²SCAN", "program": "dft", "energy_above_hull_meV_per_atom": 46, "magnetic_order": "none"}, "notes_on_the_results": {"notes": ["Without the coupling, the valence edge at Γ has three levels within 293 meV. With it, the second pair of levels there lies 29 meV lower than the first, and the third 317 meV lower. The closest fit to one threefold level has a split-off energy of 50 meV. That doesn't count as a value, since unrelated levels can fit so small an energy by chance.", "Without the coupling, the conduction edge isn't a threefold level that lies clear of the other bands, so it gets no split-off energy.", "The remaining notes are on the crystal's structure and ground state.", "The crystal's relaxation began in space group P2/c with 12 atoms in the primitive cell, and ended within 0.03 Å of the higher symmetry of space group P4/nbm.", "The crystal lies 46 meV per atom above another structure of this formula, one from the Materials Project in space group I4_1/a."]}, "run_times": {"this_property": ["r²SCAN+SOC single point with band energies (12 atoms, 48 k-points, with a search for the band edges over many further k-points): 7 s on 16 vCPUs (AMD EPYC)."]}}